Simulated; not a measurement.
{"formula": "Pt2CuZn8", "space_group": "Immm", "property": "plasma frequency and Fermi velocity", "method": {"name": "r²SCAN", "program": "The DFT code and BoltzTraP2 26.3.1", "known_error": "In our tests on 28 metals, its plasma frequencies missed the measured ones by 13% in the median and were mostly too high, most of all in the magnets Fe and FeSn, at 1.7 and 2.6 times the measured."}, "notes": ["BoltzTraP2 interpolated the bands from 5541 irreducible k-points. The sums over the Fermi surface are at 300 K, without spin–orbit coupling. The plasma frequency is Drude's, unscreened. All electrons are taken to have one mean free path λ, which isn't calculated. Correlations that make electrons heavier are left out."], "structure": {"cell": {"a": 4.127, "b": 7.22, "c": 10.613}, "sites": [["Pt", "4i", 0, 0, 0.2882], ["Cu", "2a", 0, 0, 0], ["Zn", "4h", 0, 0.1846, 0.5], ["Zn", "4j", 0.5, 0, 0.1349], ["Zn", "8l", 0, 0.2923, 0.1481]], "relaxed_in": "r²SCAN", "starting_structure": "a calculated one from the Alexandria database"}, "values": {"plasma_frequency_eV": 6.39, "rms_fermi_velocity_1e5_m_per_s": 9.4, "resistivity_times_mean_free_path_1e-16_ohm_m2": 12.0, "lowest_plasma_frequency_eV": 5.81, "highest_plasma_frequency_eV": 7.26, "resistivity_times_mean_free_path_along_best_axis_1e-16_ohm_m2": 9.95, "resistivity_times_mean_free_path_along_worst_axis_1e-16_ohm_m2": 13.5}, "ground_state": {"method": "r²SCAN", "program": "dft", "energy_above_hull_meV_per_atom": 48, "magnetic_order": "none"}, "notes_on_the_results": {"notes": ["The plasma frequency is 7.26 eV along a, 6.01 along b and 5.81 along c, with a root mean square of 6.39. On their own k-mesh, these sums have 0.25 states per eV and atom at the Fermi level.", "The resistivity times λ is 9.95 × 10⁻¹⁶ Ω m² along a, 13.2 along b and 13.5 along c, with a harmonic mean of 12.0."]}, "run_times": {"this_property": ["r²SCAN single point with band energies, 13 runs (11 atoms, 288 k-points): from 12 s (bands at 98 k-points) to 75 s (bands at 1,385 k-points) on 16 vCPUs, summing to 6.7 min.", "BoltzTraP2, band interpolation and Boltzmann transport, 4 runs (11 atoms, 6 bands): from 10 s (98 irreducible k-points) to 28 s (1,976 irreducible k-points) on 4 vCPUs (AMD EPYC), summing to 64 s.", "BoltzTraP2, band interpolation and Boltzmann transport (11 atoms, 6 bands, 5,541 irreducible k-points): 91 s on 32 vCPUs (AMD EPYC).", "Together these used 2.7 vCPU-hours."]}}